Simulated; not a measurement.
{"formula": "MnFeB2", "space_group": "P2_1/m", "property": "surface energy and work function", "of": {"face": "(0 1 2)", "termination": "2 B, with MnFe at 0.16 Å beneath it as cut"}, "method": {"name": "r²SCAN on a slab", "program": "dft", "known_error": "In our r²SCAN tests on four faces of Fe and Ni, work functions were 0.25 to 1.0 eV too low, and Fe's mean surface energy matched measurement; other magnets' are untested."}, "notes": ["The slab was started in the crystal's magnetic order, and no other was tried at the face.", "The surface stress is rough: in our test on one face of a metal, it went from 0.8 to 1.9 N/m with the mesh and the thickness.", "The moments are sizes, for each element's outermost atoms, however deep those lie. Each is within a sphere whose radius is about 0.4 of its atom's shortest bond, so a change in that bond at the face changes the value by that alone.", "The slab is bare and stoichiometric. A learned potential (PET-OMat) chose its cut and starting positions, from which r²SCAN relaxed it. A reconstruction may have been missed, and no other thickness was tried.", "The remaining notes are on the crystal's structure and ground state.", "r²SCAN puts the magnetic metals Cr, Fe and Co too low in energy beside many of their compounds, so one that has been made can seem unstable, most of all where that element is among its competing phases.", "r²SCAN can give a metal moments that are too large, or that the real one lacks, and can choose the wrong order."], "values": {"surface_energy_J_per_m2": 2.17, "work_function_eV": 4.85, "tensile_surface_stress_averaged_over_directions_N_per_m": 4.5, "outer_atoms_move_out_from_slab_middle_A": {"B": -0.04}, "moment_within_spheres_of_topmost_atoms_μB": {"Fe": 2.29, "Mn": 2.88}, "their_moment_within_spheres_in_the_crystal_μB": {"Fe": 2.17, "Mn": 2.16}}, "structure": {"cell": {"a": 4.085, "b": 2.934, "c": 5.503, "beta": 90.26}, "sites": [["Mn", "2e", 0.1216, 0.25, 0.1769], ["Fe", "2e", 0.3787, 0.25, 0.6762], ["B", "2e", 0.618, 0.25, 0.0342], ["B", "2e", 0.8859, 0.25, 0.5354]], "relaxed_in": "r²SCAN", "starting_structure": "a calculated one from the Open Quantum Materials Database", "slab": {"atoms": 48, "thickness_A": 12.0, "surface_cell": {"a": 4.09, "b": 8.05, "gamma": 90.2}}}, "ground_state": {"method": "r²SCAN", "program": "dft", "energy_above_hull_meV_per_atom": 23, "magnetic_order": "ferromagnetic"}, "notes_on_the_results": {"notes": ["The cut breaks 24.3 Mn–Fe (2.64 to 2.95 Å), 18.3 Fe–B (2.16 to 2.19 Å), 18.3 Mn–B (2.16 to 2.20 Å), 9.1 Fe–Fe (2.63 to 2.93 Å), 9.1 Mn–Mn (2.63 to 2.93 Å) and 6.1 B–B (1.78 to 1.79 Å) bonds per nm², for the two new faces together.", "The remaining notes are on the crystal's structure and ground state.", "The crystal lies 23 meV per atom above another structure of this formula, one from our own calculations in space group Amm2."]}, "run_times": {"this_property": ["The learned potential PET-OMat, first guess at the structure, which DFT may not use (8 atoms): 9 s on 4 vCPUs (AMD EPYC).", "The learned potential PET-OMat, screening and relaxations of candidate slabs, 3 runs (at most 96 atoms): from 36 s (1 face) to 2.5 min (15 faces) on 16 vCPUs (AMD EPYC), summing to 3.9 min.", "r²SCAN relaxation in a fixed cell, 4 runs (spin-polarised, cell with vacuum): from 27 s (24 atoms, 91 k-points, 5 steps) to 1.7 min (48 atoms, 45 k-points, 5 steps) on 16 vCPUs, summing to 3.6 min.", "r²SCAN single point, 7 runs (spin-polarised): from 21 s (8 atoms, 3,040 k-points) to 9.0 min (48 atoms, 98 k-points, cell with vacuum) on 16 vCPUs, summing to 12 min.", "Together these used 5.3 vCPU-hours.", "These runs were for 4 cuts of its faces together."]}}